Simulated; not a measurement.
{"formula": "HfSnO4", "space_group": "I4_1/a", "property": "lattice thermal conductivity", "of": {"temperature_K": 300}, "method": {"name": "harmonic phonons by finite displacements in r²SCAN", "program": "Our DFT code for the forces and phonopy 4.13 for the interpolation, with our own scripts for the force constants and sums", "known_error": "In our tests of r²SCAN, 11 of 136 crystals with a measured structure had an imaginary mode, and in 7 crystals whose lowest mode was at 20i to 73i cm⁻¹, VASP's lay within 9 cm⁻¹ of it."}, "notes": ["Wavevectors q are in the reciprocal axes of the conventional cell.", "The values leave out spin–orbit coupling.", "The remaining notes are on the crystal's structure and ground state.", "The gap in r²SCAN is typically 20 to 30% too narrow, by our tests."], "caution": "Some of these results are doubtful; see the notes after them.", "values": {"conductivity_W_per_m_K": null}, "structure": {"origin_choice": 2, "cell": {"a": 5.071, "c": 10.563}, "sites": [["Hf", "4a", 0, 0.25, 0.125], ["Sn", "4b", 0, 0.25, 0.625], ["O", "16f", 0.2072, 0.02, 0.2832]], "relaxed_in": "r²SCAN", "starting_structure": "a calculated one from the Open Quantum Materials Database"}, "ground_state": {"method": "r²SCAN", "program": "our DFT code", "energy_above_hull_meV_per_atom": 88, "magnetic_order": "none"}, "notes_on_the_results": {"notes": ["No conductivity was calculated, since the Boltzmann equation needs every phonon to be real.", "There are imaginary modes at 3 of the 4 wavevectors that were calculated. The lowest calculated mode is 64i cm⁻¹ at the zone-boundary point q = (0, 0, 1). It has 81% of its kinetic energy on O and 11% on Sn, and moves the atoms mostly perpendicular to c. O moves furthest. So the crystal would distort at 0 K, unless zero-point motion prevents it. Heat can make such a structure stable, which harmonic phonons can't show.", "The remaining notes are on the crystal's structure and ground state.", "Another structure of this formula, one from Alexandria in space group I4_1md, lies 38 meV per atom below the crystal."]}, "run_times": {"this_property": ["Our DFT code, r²SCAN single point, 11 runs (12 atoms, 128 k-points): 9 to 24 s each on 4 vCPUs, summing to 3.3 min.", "Our DFT code, r²SCAN single point, 32 runs (24 atoms, 64 k-points): 8 to 37 s each on 16 vCPUs, summing to 8.4 min.", "Our DFT code, r²SCAN DFPT permittivity and Born charges with their ground state (12 atoms, 75 k-points, further k-points of its own for the field's response): 9 s on 16 vCPUs (AMD EPYC).", "phonopy, phonon spectrum and thermal properties from given force constants (12 atoms): 21 s on 4 vCPUs (Intel Xeon).", "phonopy, phonon density of states from given force constants (12 atoms): 8 s on 4 vCPUs (Intel Xeon).", "Together these used 2.5 vCPU-hours."]}}